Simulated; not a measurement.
{"formula": "La6Mg2CoN", "space_group": "I4/m", "property": "optical response and colour of a metal", "method": {"name": "r²SCAN", "program": "dft", "known_error": "In our tests on 21 metals, its reflectance near 633 nm missed the measured one by 4 percentage points in the median, but by 19 to 28 in copper, TiN and AuAl₂, and in an earlier test by 38 in VN."}, "notes": ["The spectrum is that of independent particles, without local fields or spin–orbit coupling. The free electrons' damping isn't calculated, but taken as 0.1 eV. The transitions between bands are smeared by 0.1 eV, and their lifetimes, which would smooth peaks and dips, are left out.", "A reflectance is a flat surface's at normal incidence, and the colour is that of its mirror reflection in daylight. They and ε are means over polarisations. The film is free-standing and has that mean ε, and the sunlight is AM1.5G. The sphere is far smaller than the wavelength, and a value for a range is a mean over photon energy.", "r²SCAN misplaces the f levels of La, so the transitions from or to them are unreliable.", "The lowest plasmon is taken as the first energy at which ε₁ rises through zero with an ε₂ under 2, or under 5 if that zero is sharp. The strongest peak of energy loss can lie far higher. Over 8 eV ε₁ often grazes zero, so the plasmon can be many eV wide, and another zero could have counted. Its energy hasn't been tested against measurement."], "values": {"unscreened_plasma_energy_of_free_electrons_eV": 2.15, "least_unscreened_plasma_energy_over_polarisations_eV": 1.84, "polarisation_of_plasmon_and_onset": "across c", "lowest_plasmon_eV": 10.65, "interband_onset_eV": null, "reflectance_percent": {"450 nm": 47, "550 nm": 56, "633 nm": 53, "650 nm": 53}, "permittivity_at_633_nm": {"ε1": -1.7, "ε2": 16}, "interband_ε2": {"0.5 eV": 63, "0.75 eV": 45, "1 eV": 27, "1.25 eV": 21, "1.5 eV": 22, "2 eV": 16, "3 eV": 8.8, "5 eV": 4.6}, "plasmonic_quality_−ε1/ε2_at_633_nm": 0.11, "colour_CIELAB": {"L*": 79, "a*": -4, "b*": 7, "C*": 8}, "sunlight_absorbed_by_an_opaque_piece_percent": 43, "daylight_through_a_10_nm_film_percent": 30, "width_of_hyperbolic_range_eV": 0.0, "absorption_of_a_small_sphere_in_water_um2_per_um3": {"400 to 700 nm": 23, "700 to 1350 nm": 6.6}, "mean_interband_ε2_from_800_to_2500_nm": 32}, "structure": {"cell": {"a": 7.524, "c": 10.646}, "sites": [["La", "4e", 0, 0, 0.2482], ["La", "8h", 0.2301, 0.2975, 0], ["Mg", "4d", 0, 0.5, 0.25], ["Co", "2a", 0, 0, 0], ["N", "2b", 0, 0, 0.5]], "relaxed_in": "r²SCAN", "starting_structure": "a calculated one from the Alexandria database"}, "ground_state": {"method": "r²SCAN", "program": "dft", "energy_above_hull_meV_per_atom": 99, "magnetic_order": "none"}, "notes_on_the_results": {"notes": ["The free electrons' plasma energy is 2.15 eV (2.3 across c and 1.8 along c). The plasmon is given for light polarised across c, where the crystal conducts best. With the transitions between bands, the lowest plasmon lies at 10.65 eV, where that polarisation's ε₁ rises through zero and ε₂, with the free electrons' part, is 0.40.", "Up to 8 eV, the mean ε₂ of the transitions between bands has a local peak of 8.8 at 4.1 eV. For light polarised across c, the ε₂ of the transitions between bands is already over 1 at 0.3 eV, the lowest energy that is looked at, so no onset is given. A clear window, in which it stays under 1 just above the plasmon, is looked for only where the plasmon lies under 5 eV.", "At 633 nm, by axis, ε is −2.8 + 15i across c and 0.37 + 18i along c.", "The absorption of a small sphere of it in water has no strong, clear peak between 0.5 and 5 eV, but rises to 109 μm² per μm³ by 5 eV. The sphere's plasmon needs ε₁ near −3.5 and a small ε₂.", "From 1.28 eV to 1.43 eV, ε₁ is negative for one polarisation and positive for another, and that is the widest of several such stretches. But to count as hyperbolic it has to be larger in size than ε₂ in both, and no such range is 0.05 eV wide. Within that stretch it comes nearest at 1.37 eV, where ε is −0.79 + 21i across c and 0.96 + 24i along c."]}, "run_times": {"this_property": ["r²SCAN single point with independent-particle optics (10 atoms, 200 k-points, 100-point k-mesh for the optics, 214 bands, k·p interpolation between the k-points): 2.2 min on 4 vCPUs (AMD EPYC)."]}}